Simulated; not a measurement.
{"subject": "Segregation of Ti in place of Al to the coincidence interface of RuAl(110) with N-terminated TiN(111)", "series": ["Guests in place of Al at the coincidence interface of RuAl(110) with N-terminated TiN(111), in which the guest changes", "Ti in place of Al at the interfaces of RuAl (CsCl type), in which the other material or the faces that meet changes"], "method": "Plane-wave PAW r²SCAN, at a cutoff of 510 eV, with no spin–orbit coupling, zero-point energy or entropy. The periodic cell has 303 sites and one guest for every 1.64 nm² of the interface, 8.9 Å from its images. Its size is fixed, and its second interface, whose atoms are held, is 12.1 Å away across the RuAl. The learned potential PET-MAD proposed forms at the interface from 103 starts. r²SCAN relaxed 7 of those forms, mostly the likeliest to be lowest. The perfect crystal, in a cell of 128 sites, was searched likewise. Throughout, the perfect crystal included, the guest replaces one Al atom. It may prefer another sort of site, which isn't compared here. A guest beside a vacancy wasn't tried, and a large one may lie lower there. Nor was it tried on the sites of the TiN or inside that, where it may lie lower. Relaxations ran to 0.015 eV/Å, looser than the program's default, on 3 k-points with a Gaussian smearing of 0.25 eV. Each energy is a single point on 18 k-points, at a smearing of 0.15 eV, with a search for lower electronic states, extrapolated to no smearing. In those the program solves a few k-points and interpolates to the rest, which isn't its default, and the search's trials take a coarser mesh. The other cells' meshes are about as dense. The other methods are such single points on r²SCAN's lowest structures, scaled to their own volume of RuAl: PBEsol (480 eV, lengths × 0.9975) and RPBE (480 eV, lengths × 1.0131). Neighbours are an element's atoms up to 1.25 times as far as its nearest. A segregation energy is a form's energy less that of the guest's lowest form in the perfect crystal, so a negative one means that the interface binds it. Whether the guest would dissolve or precipitate isn't tested.", "known_errors": "In our tests on 6 cases at interfaces, twice the area moved the lowest segregation energy by 0.04 eV on average (8% of the mean size, and at most 0.11 eV), and the change in the work of separation by 0.07 eV on average (8% of the mean size, and at most 0.18 eV). Harder searches on other potentials found a form over 0.05 eV lower, in the bulk or at the interface, in none of 20 random cases, and on the faces in 4 of 20. None of those tests had a compound wire or SiO2. ", "lab_check": "Too few measurements could be compared to pass or fail our segregation energies at interfaces. Against the only one, a loosely measured enthalpy at Al's interface with Al₂O₃, r²SCAN bound the guest too weakly, by 57% of the measured size.", "clean_interface": {"method": "r²SCAN", "surface_cells_of_wire_and_partner": [13, 21], "angle_between_their_shortest_lattice_vectors_deg": 11.3, "wire_strain_percent": 0, "partner_principal_strains_percent": [1.7, -1.2], "wire_thickness_A": 12.1, "partner_thickness_A": 8.9, "wire_atoms_in_a_full_layer": 26, "wire_atoms_added_at_the_interface": 0, "wires_outer_layers": [{"atoms": 26, "spacing_from_the_partners_first_layer_A": 1.68}], "pairs_across_the_interface": {"Al-N": {"shortest_A": 1.88, "within_2.3_A": {"pairs_per_nm2": 9.2, "mean_A": 2.01}}, "Al-Ti": {"shortest_A": 2.77, "within_3.37_A": {"pairs_per_nm2": 12.8, "mean_A": 3.13}}, "Ru-N": {"shortest_A": 1.94, "within_2.6_A": {"pairs_per_nm2": 14.1, "mean_A": 2.15}}, "Ru-Ti": {"shortest_A": 2.65, "within_3.67_A": {"pairs_per_nm2": 20.2, "mean_A": 3.22}}}, "work_of_separation_J_m2": 2.64, "work_of_parting_one_layer_within_the_wire_J_m2": 4.56, "found_by": "learned potentials' searches over translations and the number of the wire's formula units, with the lowest forms relaxed in r²SCAN. The orientation and termination were chosen, and the interface was kept sharp."}, "in_the_perfect_crystal": [{"form": "in place of Al", "r²SCAN": {"site_without_the_guest": {"neighbours": "8 Ru at a mean 2.58 Å and 6 Al at a mean 2.98 Å", "Voronoi_volume_A3": 13.3}, "guest_to_neighbours_A": {"Ru": [2.61, 2.61, 2.61, 2.61, 2.61, 2.61, 2.61, 2.61], "Al": [2.98, 2.98, 2.98, 2.98, 2.98, 2.98]}, "guest_Voronoi_volume_A3": 13.5, "largest_move_of_the_host_A": 0.02, "guest_Bader_charge_e": 1.5}}], "at_the_interface": [{"form": "in place of Al, 0.8 Å from the plane", "such_places_per_nm2": 0.61, "r²SCAN": {"site_without_the_guest": {"neighbours": "1 N at a mean 2.04 Å and 6 Ru at a mean 2.55 Å", "Voronoi_volume_A3": 12.0}, "guest_off_that_site_A": 0.31, "guest_to_neighbours_A": {"N": [2.07, 2.17, 2.35], "Ru": [2.55, 2.57, 2.66, 2.67, 2.67, 2.7]}, "guest_Voronoi_volume_A3": 11.9, "largest_move_of_the_host_A": 0.18, "guest_Bader_charge_e": 1.64, "segregation_energy_eV": -0.8}}, {"form": "in place of Al, 0.8 Å from the plane (the tightest site)", "such_places_per_nm2": 0.61, "r²SCAN": {"site_without_the_guest": {"neighbours": "3 N at a mean 2.30 Å, 6 Ru at a mean 2.60 Å, 1 Ti at a mean 2.77 Å and 4 Al at a mean 2.99 Å", "Voronoi_volume_A3": 11.9}, "guest_to_neighbours_A": {"N": [2.13, 2.13, 2.4], "Ru": [2.59, 2.62, 2.63, 2.63, 2.64, 2.65], "Ti": [2.72], "Al": [2.9, 3.03, 3.07, 3.1]}, "guest_Voronoi_volume_A3": 11.9, "largest_move_of_the_host_A": 0.1, "guest_Bader_charge_e": 1.64, "segregation_energy_eV": -0.76}}, {"form": "in place of Al, 0.8 Å from the plane", "such_places_per_nm2": 0.61, "r²SCAN": {"site_without_the_guest": {"neighbours": "2 N at a mean 2.21 Å and 6 Ru at a mean 2.59 Å", "Voronoi_volume_A3": 12.1}, "guest_to_neighbours_A": {"N": [2.04, 2.15, 2.39], "Ru": [2.52, 2.61, 2.65, 2.7, 2.72, 2.73]}, "guest_Voronoi_volume_A3": 12.0, "largest_move_of_the_host_A": 0.12, "guest_Bader_charge_e": 1.65, "segregation_energy_eV": -0.76}}, {"form": "in place of Al, 0.7 Å from the plane", "such_places_per_nm2": 0.61, "r²SCAN": {"site_without_the_guest": {"neighbours": "2 N at a mean 2.12 Å, 6 Ru at a mean 2.61 Å and 3 Ti at a mean 3.29 Å", "Voronoi_volume_A3": 12.4}, "guest_to_neighbours_A": {"N": [2.1, 2.16], "Ru": [2.56, 2.63, 2.63, 2.64, 2.65, 2.67], "Ti": [2.88, 3.42, 3.54]}, "guest_Voronoi_volume_A3": 12.5, "largest_move_of_the_host_A": 0.06, "guest_Bader_charge_e": 1.61, "segregation_energy_eV": -0.65}}, {"form": "in place of Al, 0.9 Å from the plane", "such_places_per_nm2": 0.61, "r²SCAN": {"site_without_the_guest": {"neighbours": "1 N at a mean 2.01 Å and 6 Ru at a mean 2.55 Å", "Voronoi_volume_A3": 12.2}, "guest_to_neighbours_A": {"N": [2.07, 2.21], "Ru": [2.53, 2.58, 2.61, 2.63, 2.67, 2.69]}, "guest_Voronoi_volume_A3": 12.4, "largest_move_of_the_host_A": 0.21, "guest_Bader_charge_e": 1.61, "segregation_energy_eV": -0.49}}, {"form": "in place of Al, 0.9 Å from the plane", "such_places_per_nm2": 0.61, "r²SCAN": {"site_without_the_guest": {"neighbours": "1 N at a mean 1.99 Å and 6 Ru at a mean 2.54 Å", "Voronoi_volume_A3": 11.9}, "guest_to_neighbours_A": {"N": [2.05, 2.35, 2.37], "Ru": [2.56, 2.56, 2.59, 2.6, 2.62, 2.65], "Ti": [2.76]}, "guest_Voronoi_volume_A3": 11.8, "largest_move_of_the_host_A": 0.28, "guest_Bader_charge_e": 1.61, "segregation_energy_eV": -0.47}}, {"form": "in place of Al, 2.9 Å from the plane (the roomiest site)", "such_places_per_nm2": 0.61, "r²SCAN": {"site_without_the_guest": {"neighbours": "8 Ru at a mean 2.61 Å and 6 Al at a mean 2.97 Å", "Voronoi_volume_A3": 13.5}, "guest_to_neighbours_A": {"Ru": [2.55, 2.56, 2.57, 2.59, 2.6, 2.61, 2.69, 2.84], "Al": [2.94, 2.95, 2.95, 2.97, 2.99, 3.05]}, "guest_Voronoi_volume_A3": 13.7, "largest_move_of_the_host_A": 0.03, "guest_Bader_charge_e": 1.49, "segregation_energy_eV": 0.03}}], "lowest_form": {"segregation_energy_eV": {"r²SCAN": -0.8, "PBEsol": -0.85, "RPBE": -0.76}, "agreement": "The methods agree on the sign. In r²SCAN, PBEsol and RPBE the interface binds the guest. They span 0.09 eV, or 11% of the largest."}, "cohesion": {"method": "The cell is parted between its two materials by 13 Å of vacuum, with a dipole correction, and relaxed. The change in the work of separation is the guest's energy on the faces less that in its lowest form at the interface (Rice and Wang's measure), so a positive one strengthens it and a negative one embrittles it. This is ideal brittle parting, with no plasticity, and it matters only as far as the guest gathers there. r²SCAN relaxed 5 of the potential's forms on the faces. The two materials stay joined at the cell's second interface.", "lab_check": "This sort missed its lab check, of the sign of a guest's effect on adhesion. With the guest in the lowest form that counted on either face, r²SCAN (in some cases r²SCAN+rVV10) had the right sign in 12 of 13 cases where it lowers a measured adhesion, and in 6 of 11 where it raises one (3 of 11 before we found values on oxides' faces unsound, and stopped counting them). With the guest kept on the wire's face those were 9 of 13 and 9 of 11. Most of the measurements are loose, and a bare face can be far more reactive than a real one.", "doubts": ["Some of these results are doubtful; see the notes after them."], "with_the_guest_on_the_face_of_the_wire": {"form": "in place of Al, 2.0 Å beneath the outermost plane of the face of RuAl", "r²SCAN": {"site_without_the_guest": {"neighbours": "8 Ru at a mean 2.58 Å and 6 Al at a mean 2.97 Å", "Voronoi_volume_A3": 13.2}, "guest_to_neighbours_A": {"Ru": [2.58, 2.58, 2.6, 2.6, 2.61, 2.61, 2.63, 2.63], "Al": [2.94, 2.94, 2.98, 2.98, 3.0, 3.01]}, "guest_Voronoi_volume_A3": 13.5, "largest_move_of_the_host_A": 0.05, "guest_Bader_charge_e": 1.51, "change_in_work_function_eV": -0.01, "segregation_energy_eV": -0.06}, "change_in_work_of_separation_eV_per_guest": {"r²SCAN": 0.75, "PBEsol": 0.81, "RPBE": 0.71}, "at_this_coverage": {"r²SCAN": {"J_m2": 0.07, "percent_of_the_clean_work": 2.8}}, "agreement": "The methods agree on the sign. In r²SCAN, PBEsol and RPBE it raises the work of this parting, which isn't the easiest. They span 0.10 eV, or 12% of the largest."}, "with_the_guest_on_the_face_of_the_other_material": {"form": "1.0 Å beyond the outermost plane of the face of TiN, with one Al site left empty on the other face", "r²SCAN": {"site_without_the_guest": {"neighbours": "6 Ru at a mean 2.57 Å and 4 Al at a mean 2.97 Å"}, "guest_to_neighbours_A": {"N": [1.84, 1.84, 1.85]}, "largest_move_of_the_host_A": 0.32, "guest_Bader_charge_e": 1.9, "change_in_work_function_eV": -1.37, "segregation_energy_eV": -0.29}, "change_in_work_of_separation_eV_per_guest": {"r²SCAN": 0.51, "PBEsol": 0.1, "RPBE": 0.6}, "at_this_coverage": {"r²SCAN": {"J_m2": 0.05, "percent_of_the_clean_work": 1.9}}, "agreement": "The methods agree on the sign. In r²SCAN, PBEsol and RPBE it raises the work of separation of the interface. They span 0.50 eV, or 83% of the largest."}, "notes_on_the_results": {"doubts": ["In r²SCAN, on the faces, the cell without the guest is magnetic, which may be an artefact.", "In r²SCAN, on the faces, the final single point has forces of up to 0.28 eV/Å, so the form may lie somewhat lower."]}}, "structure": {"about": "The lowest form at the interface, relaxed in r²SCAN, in Å, from the guest outwards. The interface is normal to z.", "cell": [[-2.983, 8.436, 0.0], [-17.896, -4.218, 0.0], [0.043, -0.632, 20.997]], "atoms": "Ti 0.00 0.00 0.00; N 1.11 -0.96 1.46; N 0.05 1.72 1.33; N -1.87 -0.48 1.34; Ru -1.46 2.08 -0.15; Ru -1.41 -2.14 -0.14; Ru 1.53 2.18 -0.02; Ru -1.40 -0.03 -2.27; Ru 1.53 -0.01 -2.19; Ru 1.59 -2.17 -0.15; Al -2.90 -0.08 -0.30; Ti -0.57 -1.56 2.49; Ti 1.45 0.68 2.54; Al 3.05 -0.06 -0.22; Al 0.09 2.06 -2.33; Al 0.07 -2.14 -2.26; Ti -1.54 1.29 2.53; N 3.13 1.16 1.32; N -0.84 -3.32 1.47; N -0.20 0.14 3.76; N -2.87 2.50 1.35; Ti 2.46 -2.10 2.49; Al 0.03 4.23 -0.31; Al 0.00 -4.24 -0.17; Al -2.93 2.05 -2.36; Al -2.87 -2.17 -2.35; Ti 0.47 3.52 2.52; Al 3.06 2.07 -2.32; Al 3.01 -2.15 -2.33; Al 0.09 -0.05 -4.39; Ti -3.55 -0.93 2.50; N 2.12 -3.78 1.39; N 4.13 -1.52 1.54; N 0.79 -2.65 3.78; N 2.09 4.00 1.37; N 2.78 -0.43 3.78; N 1.78 2.37 3.73; Ru -4.38 1.98 -0.06; N -2.19 -2.06 3.80; Ru -4.34 -2.22 -0.23; N -1.20 2.94 3.75; Ru -1.44 4.14 -2.26; N -3.85 -2.66 1.59; Ru -4.38 -0.06 -2.30; Ru 4.46 2.15 -0.10; N -3.17 0.75 3.77; Ru 1.55 4.16 -2.30; Ru 4.54 -2.13 -0.29; Ru -1.39 -4.28 -2.24; Ru 4.52 -0.02 -2.27; Ti 0.46 -4.33 2.58; N -4.87 0.25 1.40; Ru -1.41 2.05 -4.43; Ru -1.39 -2.17 -4.40; Ru 1.57 2.05 -4.41; Ru 1.56 -2.16 -4.39; Ti 3.49 2.90 2.42; Ti 4.47 0.10 2.58; Ti -2.54 -3.74 2.57; Al -2.91 -4.31 -0.31; Ti 1.13 -0.98 5.00; Al 3.03 4.25 -0.34; Al -2.90 -0.07 -4.42; Ti 0.09 1.84 4.99; Ti -1.85 -0.37 4.99; Al 3.05 -0.05 -4.39; Ti -4.49 1.89 2.59; Al -5.83 -0.10 -0.28; Ti 3.11 1.25 4.99; Ti -0.88 -3.20 5.01; Al 6.02 -0.06 -0.31; Al 0.06 4.16 -4.41; Al 0.08 -4.28 -4.40; N 3.76 -3.26 3.76; Ti -2.87 2.45 5.01; N -1.21 -4.88 3.81; N 4.78 1.79 3.76; N 5.14 3.48 1.43; N 1.45 0.70 6.18; N -0.54 -1.50 6.21; N 6.21 0.62 1.46; N -1.53 1.32 6.20; Ru -4.36 -4.30 -2.32; Ru -4.39 2.04 -4.43; Ti 5.44 -2.68 2.49; N -5.16 -1.45 3.83; Ru 4.58 4.17 -2.30; Ru -4.37 -2.18 -4.45; Ti 2.09 -3.83 4.96; Ti 4.09 -1.58 4.99; Al -5.88 2.03 -2.35; Ru -1.41 -0.08 -6.50; Ru 4.56 2.05 -4.42; Al -5.84 -2.19 -2.42; Ru 1.60 -0.08 -6.50; Ru 4.54 -2.17 -4.43; Ti 2.12 4.02 4.94; N -5.86 3.03 1.30; Al -2.87 -4.28 -4.41; Al 6.04 2.06 -2.32; Al 3.06 4.16 -4.42; Ti -5.55 -3.12 2.47; Al 0.09 2.03 -6.53; Al 6.03 -2.16 -2.40; Ti -3.84 -2.58 5.05; Al 0.10 -2.18 -6.53; N 2.44 -2.10 6.18; Ti -4.83 0.25 5.03; N 5.77 -1.05 3.82; N 3.77 4.55 3.80; Ti -6.51 -0.29 2.63; N -4.18 -4.27 3.84; N 0.44 3.50 6.17; N -3.51 -0.89 6.24; Al -5.83 -4.34 -0.32; N -6.85 -1.93 1.60; Ti 6.47 2.31 2.49; Al 6.02 4.18 -0.23; Al -5.89 -0.08 -4.42; N -6.16 1.38 3.82; Al -2.91 2.03 -6.54; Al -2.88 -2.19 -6.53; Al 6.05 -0.07 -4.41; Al 3.08 2.04 -6.53; Al 3.06 -2.18 -6.54; Ti -0.16 0.17 7.57; Ru -7.31 2.00 -0.16; Ru -7.26 -2.18 -0.31; N 0.45 -4.34 6.23; N 7.11 -2.18 1.61; N 4.43 0.08 6.23; N 3.44 2.93 6.18; N -2.52 -3.71 6.27; Ru -7.38 -0.10 -2.26; N -5.85 -4.85 1.52; Ru 7.50 2.06 -0.17; Ru 7.48 -2.15 -0.30; Ru -1.41 4.15 -6.52; Ru 7.53 -0.06 -2.29; Ru 1.56 4.15 -6.52; Ru -4.39 -0.08 -6.55; Ti 7.45 -0.51 2.58; Ti 0.81 -2.65 7.41; N -4.50 1.92 6.24; Ti 5.11 3.43 4.99; Ti 6.10 0.63 5.03; Ti 5.47 5.15 2.54; Ru -1.39 -4.29 -6.52; Ru 4.57 -0.08 -6.52; N -7.83 0.79 1.49; Ti 1.76 2.38 7.45; Ti -2.15 -2.02 7.54; Ti 2.79 -0.44 7.61; Ti -3.17 0.78 7.48; Ti -1.21 2.99 7.51; Ti -5.82 3.03 5.04; Ti -7.48 2.50 2.55; Al -5.87 -4.29 -4.42; Al 0.07 -0.08 -8.53; Al 6.08 4.15 -4.40; N 1.14 -1.02 8.45; N -1.84 -0.29 8.45; N 5.43 -2.71 6.19; N 0.15 1.90 8.51; Ti -6.83 -1.98 5.06; N 7.77 1.18 3.83; N 6.77 3.98 3.86; N 8.11 2.98 1.52; Ru -7.36 -4.28 -2.29; Al -8.82 -0.11 -0.09; Ru -7.36 2.03 -4.43; Ru -7.38 -2.18 -4.45; N -5.50 -3.10 6.28; Ti 3.74 -3.27 7.39; N -7.15 -3.65 3.86; Ru 7.57 4.15 -2.25; Ru -4.37 -4.30 -6.52; Ru 4.57 4.14 -6.51; Ti 7.08 -2.17 5.06; Ru -1.42 2.03 -8.63; Ti -1.21 -4.84 7.47; Ru 7.54 2.04 -4.43; Al -5.86 2.03 -6.55; N -6.49 -0.31 6.26; Ti 4.75 1.78 7.47; Ru 7.55 -2.18 -4.45; Ru 1.58 2.02 -8.66; Ru -1.40 -2.20 -8.66; N -8.14 -0.85 3.87; Al 9.05 -0.05 -0.28; Ti -5.79 -4.80 5.05; Al -5.88 -2.20 -6.55; N 3.07 1.32 8.44; Al -2.92 -0.09 -8.60; Ru 1.60 -2.17 -8.69; Al 6.07 2.03 -6.55; Al 3.12 -0.08 -8.61; Al 6.03 -2.19 -6.55; Ti -8.50 -2.51 2.44; N 7.12 5.60 1.59; N -0.83 -3.20 8.63; N 6.43 2.30 6.23; Ti -5.12 -1.42 7.58; N 9.12 -0.04 1.60; Al -8.81 2.04 -2.34; Ti -7.80 0.86 5.08; Al -8.90 -2.19 -2.35; N -2.84 2.47 8.74; Ti -7.47 -5.33 2.58; Ti 5.73 -1.04 7.57; Ti 3.75 4.55 7.52; Al 0.05 4.13 -8.62; N 2.12 -3.73 8.55; Ti -4.17 -4.24 7.50; N 4.08 -1.71 8.53; Al 9.07 -2.17 -2.38; N 2.10 4.10 8.45; N 8.76 -1.67 3.87; N 7.42 -0.54 6.29; N 5.45 5.14 6.25; Ti -6.16 1.37 7.45; N -3.80 -2.47 8.66; Ti -9.45 0.32 2.67; Ru -7.35 -0.09 -6.56; N -4.87 0.36 8.56; Al -8.84 -0.08 -4.41; Ru -4.39 -2.23 -8.67; Ti 8.11 2.84 5.06; Al -2.89 4.14 -8.60; Ru -4.40 2.03 -8.72; Ru 7.55 -0.09 -6.54; Al 3.05 4.13 -8.57; Ru 4.58 2.02 -8.67; Al -2.85 -4.30 -8.60; Al 9.04 -0.08 -4.42; Ru 4.54 -2.20 -8.71; N -7.48 2.53 6.28; N -9.13 1.98 3.87; Ti 9.10 0.01 5.06; Ru -1.40 -0.68 10.30; Ti 7.09 5.67 5.11; N 5.10 3.44 8.44; Al 0.10 1.44 10.36; Al -5.86 -0.10 -8.67; Ru 1.54 -0.73 10.35; N 5.98 0.64 8.62; Al 6.08 -0.10 -8.63; Ru -10.39 2.00 -0.26; Al 0.09 -2.80 10.31; N -2.87 -5.48 8.74; Ru -7.36 -4.30 -6.53; Ru 7.58 4.13 -6.52; Ti 7.76 1.16 7.47; Al -2.84 1.39 10.36; N -8.48 -2.53 6.27; Ti 6.76 3.93 7.54; Al 3.12 1.37 10.32; Ru -1.41 3.53 10.23; Al 3.09 -2.80 10.13; Ti -7.12 -3.64 7.53; Ru 1.68 3.52 10.31; Al -2.86 -2.81 10.35; Ru -4.34 -0.76 10.19; N -7.49 -5.32 6.31; N -6.78 -2.01 8.63; Ti -8.14 -0.87 7.58; Al -8.83 2.02 -6.54; Al -8.85 -2.20 -6.56; Ru 4.68 -0.74 10.21; Al -5.87 -4.31 -8.61; Al 6.09 4.13 -8.56; Ru -1.35 -4.88 10.11; N -9.46 0.28 6.28; N 7.06 -2.22 8.62; Al 9.05 -2.19 -6.54; Ru -10.33 2.03 -4.43; N -5.76 -4.77 8.65; Ru -7.32 2.05 -8.69; Ru -7.35 -2.23 -8.72; N -7.83 0.83 8.65; Ru 7.54 -2.20 -8.66; Ti 8.71 -1.65 7.64; Ru 7.59 1.99 -8.69; Al -5.77 1.39 10.19; Ru 4.68 3.48 10.34; Ti -9.16 1.95 7.52; N 8.07 2.76 8.53; Ru -4.34 -4.87 10.15; Al 6.15 1.40 10.35; Al -5.87 -2.80 10.28; Al 6.15 -2.86 10.29; Al -8.80 -0.09 -8.63; Al 9.05 -0.11 -8.63; Ru -7.33 -0.71 10.20; N 7.13 5.67 8.69; N 9.08 0.11 8.74; Ru 7.69 -0.82 10.12; Ru 7.61 3.50 10.31; Al 6.15 5.55 10.39; Ru -7.24 -5.03 10.06; Al -8.73 1.34 10.34; Ru -10.30 2.04 -8.65; Al 9.10 1.41 10.25"}, "run_times": ["relaxations with the learned potential PET-MAD, which propose the guest's sites, 3 runs (128 to 303 atoms): 53 to 589 s each on 16 vCPUs (AMD EPYC, Intel Xeon).", "r²SCAN relaxation, 2 runs (128 atoms): 128 to 169 s each on 8 vCPUs (AMD EPYC, AMD EPYC 9755).", "r²SCAN single point, with a search for lower electronic states, in the DFT code, 2 runs (128 to 303 atoms): 37 to 233 s each on one H200.", "r²SCAN single point, with a search for lower electronic states, in the DFT code (128 atoms): 699 s on 16 vCPUs (Intel Xeon).", "PBEsol stresses of the perfect crystal, for its lattice, in the DFT code (2 atoms): 5 s on 16 vCPUs (AMD EPYC).", "PBEsol single point, with a search for lower electronic states, in the DFT code (128 atoms): 196 s on 16 vCPUs (Intel Xeon).", "PBEsol single point, with a search for lower electronic states, in the DFT code, 3 runs (128 to 303 atoms): 22 to 68 s each on one H200.", "RPBE stresses of the perfect crystal, for its lattice, in the DFT code (2 atoms): 5 s on 16 vCPUs (AMD EPYC).", "RPBE single point, with a search for lower electronic states, in the DFT code (128 atoms): 147 s on 16 vCPUs (AMD EPYC).", "RPBE single point, with a search for lower electronic states, in the DFT code, 5 runs (128 to 303 atoms): 24 to 97 s each on one H100.", "r²SCAN relaxation, 9 runs (303 atoms): 379 to 1,897 s each on 16 vCPUs (AMD EPYC, Intel Xeon, Intel Xeon 6975P-C, Intel Xeon Platinum 8259CL).", "r²SCAN single point, with a search for lower electronic states, in the DFT code (303 atoms): 1,248 s on 32 vCPUs (AMD EPYC).", "r²SCAN single point, with a search for lower electronic states, in the DFT code, 10 runs (303 atoms): 80 to 224 s each on one H100.", "PBEsol single point, with a search for lower electronic states, in the DFT code, 4 runs (303 atoms): 43 to 73 s each on one H100.", "RPBE single point, with a search for lower electronic states, in the DFT code, 2 runs (303 atoms): 43 to 70 s each on one H200.", "r²SCAN relaxation (303 atoms): 37 s on one H200.", "r²SCAN relaxation, 3 runs (303 atoms): 451 to 698 s each on 32 vCPUs (Intel Xeon 6975P-C, Intel Xeon Platinum 8488C).", "r²SCAN relaxation, 3 runs (303 atoms): 26 to 34 s each on one H100."]}